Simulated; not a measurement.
{"formula": "ScCu9In2", "space_group": "R-3m", "property": "relaxed structure and formation energy", "method": {"name": "r²SCAN", "program": "dft", "known_error": "On alloys and other crystals with few anions or none in our tests, it missed measured formation enthalpies by 0.05 eV per atom and volumes by 1.5% on average. Its competing phases and elements may have used any of our builds. Put on one zero, their energies agreed within 0.13 meV per atom in nine of ten, but about one magnetic run in fifty ended in another state."}, "notes": ["A learned potential took the relaxation's first steps, and DFT finished it. No distortion of lower symmetry was looked for, except any that an order of spins or orbitals brings, so the crystal may be unstable against one.", "The hull is built from a list of measured and predicted phases of these elements, in the same method. Most of those were relaxed by a learned potential and then loosely by DFT, which in a few left the potential's cell as it was.", "In our tests the cohesive energies of 22 transition metals missed by 0.4 eV per atom on average, and a compound carries its elements' errors in proportion.", "The states at the Fermi level are averaged over about 0.1 eV.", "A label such as Cu1 counts that element's sites, in the structure's order.", "The formation energy is relative to hcp Sc (ferromagnetic in r²SCAN, unlike the real metal; the moments lower that metal by about 40 meV per Sc atom), fcc Cu and tetragonal In.", "Our list of phases has no other structure of this formula, so none was compared."], "structure": {"cell": {"a": 4.939, "c": 23.996}, "sites": [["Sc", "3a", 0, 0, 0], ["Cu", "3b", 0, 0, 0.5], ["Cu", "6c", 0, 0, 0.3336], ["Cu", "18h", 0.1653, 0.8347, 0.2502], ["In", "6c", 0, 0, 0.1392]], "relaxed_in": "r²SCAN", "before_relaxation": {"source": "a calculated one from the Alexandria database", "space_group": "R-3m", "cell": {"a": 5.012, "c": 24.214}, "sites": [["Sc", "3a", 0, 0, 0], ["Cu", "3b", 0, 0, 0.5], ["Cu", "6c", 0, 0, 0.3335], ["Cu", "18h", 0.1652, 0.8348, 0.2501], ["In", "6c", 0, 0, 0.1388]]}}, "values": {"formation_energy_eV_per_atom": -0.105, "energy_above_hull_meV_per_atom": 56, "cohesive_energy_eV_per_atom": 3.76, "band_gap_eV": 0.0, "states_at_fermi_level_per_eV_per_atom": 0.46, "unenhanced_sommerfeld_coefficient_mJ_per_K2_per_mol_of_atoms": 1.09, "density_g_per_cm3": 8.32, "volume_Å3_per_atom": 14.08, "magnetic_order": "none", "dimensions_of_bonding": 3, "is_polar": false, "nearest_neighbours_Å": {"Cu–Cu": 2.45, "Cu–In": 2.81, "Sc–Cu": 2.85}, "neighbours": {"Sc": "18 Cu (6 at 2.85 and 12 at 3.17 Å) and 2 In at 3.34 Å", "Cu1": "6 Cu at 2.47 Å and 6 In at 2.93 Å [icosahedron]", "Cu2": "9 Cu (6 at 2.45 and 3 at 2.85 Å) and 3 Sc at 2.85 Å", "Cu3": "7 Cu (4 at 2.45, 1 at 2.47 and 2 at 2.49 Å), 3 In (2 at 2.81 and 1 at 3.02 Å) and 2 Sc at 3.17 Å [icosahedron]", "In": "12 Cu (6 at 2.81, 3 at 2.93 and 3 at 3.02 Å), 3 In at 3.14 Å and 1 Sc at 3.34 Å"}, "lowest_mixture_of_other_formulas": [{"formula": "ScCu4In", "space_group": "F-43m", "share_of_atoms": 0.5, "formation_energy_eV_per_atom": -0.3, "structure_is_from": "the Materials Project"}, {"formula": "Cu7In3", "space_group": "P-1", "share_of_atoms": 0.278, "formation_energy_eV_per_atom": -0.038, "structure_is_from": "the Materials Project"}, {"formula": "Cu", "share_of_atoms": 0.222}], "energy_above_that_mixture_meV_per_atom": 56}, "notes_on_the_results": {"notes": ["No lower state came from starting with parallel or opposed spins."]}, "run_times": {"relaxation_and_ground_state": ["The learned potential PET-MAD, first guess at the structure, which DFT may not use (12 atoms): 13 s on 4 vCPUs (Intel Xeon).", "r²SCAN single point, 7 runs (12 atoms): from 6 s (196 k-points, light settings) to 19 s (500 k-points) on 4 vCPUs (AMD EPYC), summing to 91 s.", "r²SCAN single point, 3 runs (24 atoms, spin-polarised, light settings): from 15 s (98 k-points) to 30 s (128 k-points) on 16 vCPUs (AMD EPYC), summing to 67 s.", "r²SCAN relaxation, 2 runs (12 atoms): 9 s (256 k-points, 5 steps) and 14 s (500 k-points, 4 steps) on 16 vCPUs (AMD EPYC).", "r²SCAN single point with band energies (12 atoms, 256 k-points, bands at 150 k-points): 14 s on 16 vCPUs (AMD EPYC).", "Together these used 35 vCPU-minutes."]}}